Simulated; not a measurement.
{"formula": "BaSb2O6", "space_group": "P-31m", "property": "point defect", "of": {"defect": "interstitial H"}, "method": {"name": "HSE06 supercell at one k-point, with the atoms held where r²SCAN left them after a search in PBEsol, and corrected for its size", "program": "VASP 6.6.1, with our DFT code for the band gap and the permittivities, and pydefect 0.10.1 for the correction", "known_error": "This sort of defect wasn't checked systematically, but donors' levels deeper than 0.1 eV were 0.3 eV from measured ones on average, and anion vacancies' 0.5 eV."}, "notes": ["Charges from +1 to −1 were calculated, in a supercell of 72 atoms whose images lie 10.6 Å apart. There, at one mean-value k-point, away from Γ, VASP relaxed ten defect structures with PBEsol, and then, with r²SCAN, the best at each charge that the defect held. A relaxation stops, often at its first step in the second functional, once it is predicted to gain under 4 meV more in the first or 8 meV in the second, and that gain is counted. One that runs out of steps may have up to 50 meV left. The size correction (after Kumagai and Oba) uses a static permittivity of 7.7 to 10.1 by axis.", "Only its likeliest places were calculated, so a lower one may have been missed. Only the nearest neighbours are listed, so longer bonds may be left out.", "The remaining notes are on the crystal's structure and ground state.", "The gap in r²SCAN is typically 20 to 30% too narrow, by our tests."], "caution": "Some of these results are doubtful; see the notes after them.", "structure": {"cell": {"a": 5.323, "c": 5.808}, "sites": [["Ba", "1a", 0, 0, 0], ["Sb", "2d", "1/3", "2/3", 0.5], ["O", "6k", 0.3851, 0, 0.6928]], "relaxed_in": "r²SCAN", "starting_structure": "a measured one from the Crystallography Open Database"}, "values": {"host_band_gap_eV": 4.83, "stable_charges": [1, 0], "further_charges_may_be_stable": true, "transition_levels": [{"charges": "+1/0", "above_valence_band_eV": null, "below_conduction_band_eV": null}]}, "ground_state": {"method": "r²SCAN", "program": "our DFT code", "energy_above_hull_meV_per_atom": 0, "magnetic_order": "none"}, "notes_on_the_results": {"notes": ["VASP then ran HSE06 on two of the defect's structures and on the perfect cell, with the atoms held. Those are the states that were stable in r²SCAN or might become so, and the hybrid hasn't tested any other charge. The valence-band top is the perfect cell's highest level, moved by r²SCAN's step from its k-point to the true top, and the gap of 4.8 eV is HSE06's by our DFT code. These values leave out spin–orbit coupling, which hardly changes the ground state's gap.", "As the Fermi level rises through the gap, the defect's charge goes from +1 to 0. (+1/0) isn't settled: at a charge of 0, the study in r²SCAN, with self-interaction taken out, traps its electron, and the hybrid binds it less than that study does, and by under 0.6 eV if at all, on a structure from that study. It isn't known whether the defect can turn negative.", "Counting from the valence-band top, the study from r²SCAN's energies, in the same gap, has (+1/0) at 3.84 eV. That study's energy at a charge of 0 isn't plain r²SCAN's, whose self-interaction tends to spread a carrier. The trapped electron's energy is taken from its orbital, as calculated in the same structure without that carrier. Not all of that study's levels are settled.", "At a charge of +1, it has 1 O at 0.99 Å.", "With self-interaction taken out, the study in r²SCAN traps an electron 0.99 eV from the conduction-band bottom, at a charge of 0. Methods can differ by half an eV or more on such a carrier, even on one structure.", "These further numbers aren't settled. A state at a charge of 0 isn't counted, since a carrier is bound less than in r²SCAN with its self-interaction taken out. If it is counted, then by HSE06's own states, at +1 and 0, (+1/0) lies 0.22 eV below the conduction-band bottom.", "No starting structure put a second electron into the first one's distortion, so a state with two may lie lower than any here, which would deepen its level or add one.", "HSE06 often makes so wide a gap too narrow, by a few tenths of an eV or, in the widest, by over 2 eV, so levels may lie further from one edge or both than is given, and one just inside the true gap may be missed.", "The remaining notes are on the crystal's structure and ground state.", "Learned potentials relaxed some other structures of this formula and put them higher, and DFT didn't calculate them, so one may still be lower."]}, "run_times": {"this_property": ["Our DFT code, r²SCAN single point (9 atoms, 81 k-points): 6 s on 4 vCPUs (AMD EPYC).", "Our DFT code, HSE06 single point with band energies (9 atoms, 4×4×4 k-mesh, bands at 2 k-points): 26 s on 16 vCPUs (AMD EPYC).", "Our DFT code, r²SCAN single point with band energies (9 atoms, 180 k-points, bands at 4 k-points): 10 s on 4 vCPUs (AMD EPYC).", "Our DFT code, r²SCAN DFPT Γ-point phonons, permittivity and Born charges with their ground state (9 atoms, 81 k-points, further k-points of its own for the field's response): 18 s on 16 vCPUs (AMD EPYC).", "pydefect, finite-size charge corrections, 15 runs: 3 to 4 s each on 4 vCPUs (AMD EPYC), summing to 46 s.", "Its runs, timed or not, include those on the perfect crystal, and the semilocal search for the defect's structures."]}}